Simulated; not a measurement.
{"fragment": "SiF2", "formula": "SiF2", "face": "Pt(111)", "about": "Part of a network of reactions for the thermal atomic layer deposition of Pt on itself. The slab was cut from the crystal at rev-vdW-DF2's lattice (a = 3.954 Å), and is 6.8 Å thick, with its lowest 50% of atoms held. In rev-vdW-DF2's tests of this slab with Cl, CO and an adatom, a finer k-mesh than the energies' moved an energy of adsorption by up to 0.02 eV (1.5%), a wider cell (where the site was the same) by 0.03 eV (1.7%), and more held layers by 0.04 eV (2.7%), where the percentages are of those energies' mean size.", "method": "Plane-wave PAW DFT. rev-vdW-DF2 made the structures and vibrations, from starts that learned potentials proposed, and r²SCAN+rVV10, optB88-vdW and RPBE are single points on those structures. optB88-vdW is close kin to rev-vdW-DF2, so their agreement shows little, and RPBE has no dispersion, so it binds large fragments too weakly. A star marks what is adsorbed. Each fragment is alone in its cell on a clean face, where a film that grows is crowded and rough. Energies are electronic, with no zero-point energy unless they say so. The slab is Pt76, with its lowest 38 atoms held, in a cell of 1.29 nm² by 22.5 Å, with a dipole correction. Its k-mesh is 2×2 shifted for structures and 3×3 shifted for energies, which are extrapolated from a Gaussian smearing of 0.2 eV. Each energy had a search for lower electronic states. rev-vdW-DF2's also tested for a magnet, and the other methods have spin only where it found one. Free molecules and solids were relaxed in rev-vdW-DF2 too, in cells and meshes of their own, and each method has one cutoff for them and the slab. Atoms count as bonded within 1.22 times the sum of their covalent radii plus 0.1 Å, and hollows of different stacking aren't told apart. Wavenumbers are with the slab held still, so by the reduced mass the stretch of a bond to one of its atoms is too low, by up to about half where that atom is much the lighter.", "search": "The learned potential PET-MAD relaxed 112 starts, which were made by docking it at random sites. It then tried 64 changes to the lowest. Another learned potential relaxed 144 more starts. DFT relaxed 2 of the proposed structures.", "known_errors": ["Against 9 binding energies of H, O and small molecules on Ru, Rh and Ir, derived from measurements, the mean absolute error was 0.33 eV (29% of the mean size) in rev-vdW-DF2, 0.49 (43%) in r²SCAN+rVV10, 0.33 (29%) in optB88-vdW and 0.29 (25%) in RPBE. In rev-vdW-DF2, all of them were too strong. RPBE's error is mostly that of NH₃ and two alkanes, which it binds too weakly or not at all. In rev-vdW-DF2, 7 differences between them of over 0.2 eV (0.61 on average) were 25% off, and 100% had the right sign. So rev-vdW-DF2 missed our pass mark (0.2 eV and 25%, with differences under 50% off and 85% right in sign). Trends between faces are barely tested. No measured case had a halogen, a precursor or a large ligand, or was on Mo or a compound.", "A random 75 early fragments were searched again, about three times as hard and from another seed. In rev-vdW-DF2 that found a state over 0.1 eV lower (3% of a mean formation energy) in 6 of them, by at most 0.8 eV. The larger ones among them had had about 50 to 65 starts on PET-MAD, where later ones have 112."], "adsorption_energy_eV": {"reaction": "SiF2(g) → SiF2*", "rev-vdW-DF2": -3.31, "r²SCAN+rVV10": -3.97, "optB88-vdW": -3.28, "RPBE": -2.76, "range": "1.21 eV, 36% of their mean size (0.69 eV without RPBE)", "signs": "agree"}, "formation_energy_eV": {"reaction": "2 HF(g) + SiH4(g) → SiF2* + 3 H2(g)", "rev-vdW-DF2": -4.41, "r²SCAN+rVV10": -4.83, "optB88-vdW": -4.47, "RPBE": -3.65, "range": "1.18 eV, 27% of their mean size (0.42 eV without RPBE)", "signs": "agree"}, "desorption": {"about": "Whole, by detailed balance with an ideal gas, assuming that every collision sticks with no barrier, on 15 sites a nm². It may react sooner. The adsorbate's atoms vibrate harmonically on a rigid slab, with imaginary modes and those under 50 cm⁻¹ raised to that, which understates the entropy of what is loosely bound.", "°C": [200, 300, 400], "rev-vdW-DF2_zero_point_change_on_adsorbing_eV": 0.07, "free_energy_of_adsorption_at_10_Pa_eV": {"rev-vdW-DF2": [-2.0, -1.74, -1.49], "r²SCAN+rVV10": [-2.66, -2.4, -2.15], "optB88-vdW": [-1.96, -1.71, -1.45], "RPBE": [-1.45, -1.19, -0.94]}, "log10_rate_constant_per_s": {"rev-vdW-DF2": [-17.3, -11.3, -7.2], "r²SCAN+rVV10": [-24.3, -17.2, -12.2], "optB88-vdW": [-16.9, -11.0, -6.9], "RPBE": [-11.4, -6.5, -3.1], "range": [12.9, 10.7, 9.1], "range_without_RPBE": [7.4, 6.2, 5.3]}}, "in_rev-vdW-DF2": {"bonded": "Si to 2 Pt", "bonds_to_the_slab_Å": {"Si2–Pt(s)": [2.31, 2.31]}, "own_bonds_Å": {"F1–Si2": 1.6, "Si2–F3": 1.6}, "bader_charge_e": 0.92, "bader_charges_e": {"F1": -0.84, "Si2": 2.6, "F3": -0.84}, "work_function_eV": {"clean": 5.95, "with_it": 6.16}, "d_band_centre_of_the_bonded_atoms_when_clean_eV": -2.18, "largest_move_of_a_slab_atom_Å": 0.15, "wavenumbers_cm-1": "50 94 123 156 218 293 387 840 867", "structure_Å": "F1 0.00 0.00 2.94; Si2 -0.49 -1.15 1.94; F3 -0.99 -2.29 2.95; Pt(s) -1.81 -0.56 0.14; Pt(s) 0.84 -1.71 0.14"}, "run_times": ["a search for a fragment's poses with the learned potential PET-MAD (79 atoms): 403 s on 16 vCPUs (Intel Xeon).", "relaxations with a learned potential, and not DFT (79 atoms): 17 s on one shared H100.", "rev-vdW-DF2 relaxation of a slab, 3 runs (76 to 79 atoms): 85 to 313 s each on 16 vCPUs (AMD EPYC, Intel Xeon).", "rev-vdW-DF2 single point on a slab, with a search for lower electronic states, 3 runs (76 to 79 atoms): 46 to 567 s each on 16 vCPUs (AMD EPYC, Intel Xeon).", "r²SCAN+rVV10 single point on a slab, with a search for lower electronic states, 2 runs (76 to 79 atoms): 208 to 272 s each on 16 vCPUs (AMD EPYC).", "optB88-vdW single point on a slab, with a search for lower electronic states, 2 runs (76 to 79 atoms): 71 to 79 s each on 16 vCPUs (AMD EPYC).", "RPBE single point on a slab, with a search for lower electronic states, 2 runs (76 to 79 atoms): 74 to 78 s each on 16 vCPUs (AMD EPYC, Intel Xeon).", "rev-vdW-DF2 force constants of an adsorbate by finite differences in the DFT code (79 atoms): 756 s on 16 vCPUs (Intel Xeon)."]}